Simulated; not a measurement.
{"formula": "V5W7", "space_group": "C2/m", "property": "relaxed structure and formation energy", "method": {"name": "r²SCAN", "program": "our DFT code", "known_error": "On alloys and other crystals with few anions or none in our tests, it missed measured formation enthalpies by 0.05 eV per atom and volumes by 1.5% on average. Its competing phases and elements may have used any of our builds. Put on one zero, their energies agreed within 0.13 meV per atom in nine of ten, but about one magnetic run in fifty ended in another state."}, "notes": ["A learned potential took the relaxation's first steps, and DFT finished it. No distortion of lower symmetry was looked for, except any that an order of spins or orbitals brings, so the crystal may be unstable against one.", "The values with spin–orbit coupling rest on a further run, with no atom moved. All the others leave it out. In our tests on six compounds, our DFT code and VASP differed by 0.01 eV per atom on average in the coupling's effect on the formation energy.", "The hull is built from a list of measured and predicted phases of these elements, in the same method. Most of those were relaxed by a learned potential and then loosely by DFT, which in a few left the potential's cell as it was.", "In our tests the cohesive energies of 22 transition metals missed by 0.4 eV per atom on average, and a compound carries its elements' errors in proportion.", "The states at the Fermi level are averaged over about 0.1 eV.", "A label such as V1 counts that element's sites, in the structure's order.", "The formation energy is relative to bcc V and bcc W.", "Our list of phases has no other structure of this formula, so none was compared."], "structure": {"cell": {"a": 13.079, "b": 3.093, "c": 8.751, "beta": 90.22}, "sites": [["V", "2a", 0, 0, 0], ["V", "4i", 0.1667, 0, 0.7475], ["V", "4i", 0.3313, 0, 0.4991], ["W", "2c", 0, 0, 0.5], ["W", "4i", 0.1686, 0, 0.2534], ["W", "4i", 0.3344, 0, 0.001], ["W", "4i", 0.4982, 0, 0.2496]], "relaxed_in": "r²SCAN", "before_relaxation": {"source": "a calculated one from the Alexandria database", "space_group": "C2/m", "cell": {"a": 13.12, "b": 3.115, "c": 8.805, "beta": 90.22}, "sites": [["V", "2a", 0, 0, 0], ["V", "4i", 0.1668, 0, 0.747], ["V", "4i", 0.3314, 0, 0.4987], ["W", "2c", 0, 0, 0.5], ["W", "4i", 0.1687, 0, 0.2536], ["W", "4i", 0.3344, 0, 0.0014], ["W", "4i", 0.4982, 0, 0.2494]]}}, "values": {"formation_energy_eV_per_atom": -0.08, "energy_above_hull_meV_per_atom": 12, "cohesive_energy_eV_per_atom": 6.67, "band_gap_eV": 0.0, "states_at_fermi_level_per_eV_per_atom": 0.6, "unenhanced_sommerfeld_coefficient_mJ_per_K2_per_mol_of_atoms": 1.42, "density_g_per_cm3": 14.46, "volume_Å3_per_atom": 14.75, "magnetic_order": "none", "formation_energy_with_spin_orbit_eV_per_atom": -0.068, "band_gap_with_spin_orbit_eV": 0.0, "states_at_fermi_level_with_spin_orbit_per_eV_per_atom": 0.61, "dimensions_of_bonding": 3, "is_polar": false, "nearest_neighbours_Å": {"V–V": 2.63, "V–W": 2.65}, "neighbours": {"V1": "10 W (4 at 2.66, 4 at 2.68 and 2 at 3.12 Å) and 4 V (2 at 3.09 and 2 at 3.11 Å)", "V2": "8 W (6 at 2.65 to 2.69 and 2 at 3.07 to 3.11 Å) and 6 V (2 at 2.66 and 4 at 3.07 to 3.11 Å)", "V3": "7 V (4 at 2.63 to 2.66 and 3 at 3.07 to 3.09 Å) and 7 W (4 at 2.66 to 2.69 and 3 at 3.02 to 3.13 Å)", "W1, W2 and W4": "8 W (4 at 2.68 to 2.71 and 4 at 3.05 to 3.11 Å) and 6 V (4 at 2.65 to 2.69 and 2 at 3.02 to 3.13 Å)", "W3": "5 V (2 at 2.66, 2 at 2.69 and 1 at 3.11 Å) and 9 W (4 at 2.69 to 2.71 and 5 at 3.05 to 3.11 Å)"}, "lowest_mixture_of_other_formulas": [{"formula": "V4W5", "space_group": "C2/m", "share_of_atoms": 0.75, "formation_energy_eV_per_atom": -0.09, "structure_is_from": "OQMD"}, {"formula": "VW2", "space_group": "I4/mmm", "share_of_atoms": 0.25, "formation_energy_eV_per_atom": -0.096, "structure_is_from": "OQMD"}], "energy_above_that_mixture_meV_per_atom": 12}, "notes_on_the_results": {"notes": ["The relaxed crystal is itself among the listed phases, one from Alexandria.", "No lower state came from starting with parallel or opposed spins."]}, "run_times": {"relaxation_and_ground_state": ["The learned potential PET-OMat, first guess at the structure, which DFT may not use (12 atoms): 8 s on 4 vCPUs (AMD EPYC).", "Our DFT code, r²SCAN single point, 3 runs (12 atoms): from 15 s (192 k-points, light settings) to 18 s (180 k-points, light settings) on 4 vCPUs (AMD EPYC), summing to 50 s.", "Our DFT code, r²SCAN single point, 10 runs: from 9 s (12 atoms, 180 k-points, spin-polarised, light settings) to 34 s (24 atoms, 96 k-points, spin-polarised, light settings) on 16 vCPUs (AMD EPYC), summing to 2.5 min.", "Our DFT code, r²SCAN relaxation, 2 runs (12 atoms): 13 s (240 k-points, 5 steps) and 23 s (480 k-points, 4 steps) on 16 vCPUs (AMD EPYC).", "Our DFT code, r²SCAN single point with band energies (12 atoms, 270 k-points, bands at 314 k-points): 23 s on 16 vCPUs (AMD EPYC).", "Our DFT code, r²SCAN single point with density of states (12 atoms, 144 k-points, 1,152-point k-mesh for the density of states): 13 s on 16 vCPUs (AMD EPYC).", "Our DFT code, r²SCAN+SOC single point with density of states (12 atoms, 144 k-points, 1,152-point k-mesh for the density of states): 58 s on 16 vCPUs (AMD EPYC).", "Together these used 79 vCPU-minutes."]}}